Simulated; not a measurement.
{"formula": "CaZnO2", "space_group": "Pnma", "property": "refractive index and optical absorption", "method": {"name": "r²SCAN by independent particles, moved to HSE06's gap, without excitons, local fields, phonons or spin–orbit coupling", "program": "dft", "known_error": "In our tests on 54 crystals with direct gaps over 1.2 eV, it missed the refractive index measured below the gap by 3% on average, while Abbe numbers were about a quarter too high, and absorption near the edge was often only half the measured."}, "notes": ["The onsets share the error of HSE06's gap. In our tests on 31 oxides and halides of Zn, Cd, Ga, In, Ge, Sn or Sb, HSE06's gap was nearly always narrower than the measured one, by 0.55 eV on average.", "The remaining notes are on the crystal's structure and ground state.", "The gap in r²SCAN is typically 20 to 30% too narrow, by our tests."], "structure": {"cell": {"a": 5.58, "b": 3.183, "c": 10.71}, "sites": [["Ca", "4c", 0.126, 0.25, 0.1416], ["Zn", "4c", 0.3699, 0.25, 0.8886], ["O", "4c", 0.1077, 0.25, 0.7446], ["O", "4c", 0.2472, 0.25, 0.4802]], "relaxed_in": "r²SCAN", "starting_structure": "a calculated one from the Alexandria database"}, "values": {"refractive_index_at_long_wavelengths": 1.93, "electronic_permittivity": 3.72, "refractive_index_at_589_nm": 1.97, "refractive_index_at_589_nm_by_polarisation": {"along a": 1.97, "along b": 1.96, "along c": 1.98}, "birefringence_at_long_wavelengths": 0.014, "birefringence_at_589_nm": 0.013, "abbe_number": 32, "onset_of_direct_absorption_at_1_per_μm_eV": 4.01, "onset_above_band_gap_eV": 0.26, "onset_of_direct_absorption_at_10_per_μm_eV": 4.82, "direct_absorption_at_589_nm_per_μm": 0, "efficiency_of_an_ideal_solar_cell_0.5_μm_thick_by_direct_absorption_percent": 0.0}, "ground_state": {"method": "r²SCAN", "program": "dft", "energy_above_hull_meV_per_atom": 34, "magnetic_order": "none"}, "notes_on_the_results": {"notes": ["Every transition is moved up by 1.06 eV, which makes the least direct gap 3.80 eV, as in HSE06. The band gap in HSE06 is 3.76 eV, and without phonons nothing is absorbed between the two.", "The transition across r²SCAN's least direct gap, at Γ, is forbidden or nearly so: its Kane energy 2|p|²/m is under 0.01 eV. The first transition at that point whose mean Kane energy is 1 eV or more lies 0.20 eV higher.", "Some polarisation reaches 1 per μm at 4.00 eV, and at 4.29 eV all of them do, a spread of 0.29 eV. By axis, it is first reached at 4.00 eV along a, 4.00 eV along b and 4.29 eV along c.", "Up to 11 eV, the mean ε₂, smoothed, has a peak of 4.1 at 7.9 eV."]}, "run_times": {"this_property": ["HSE06 single point with band energies (16 atoms, 48 k-points, bands at 1 k-point): 38 s on 16 vCPUs (AMD EPYC).", "r²SCAN single point with independent-particle optics, 2 runs (16 atoms, 84 k-points): 8 s (1 k-point for the optics, 45 empty bands) and 3.0 min (64 empty bands) on 4 vCPUs (AMD EPYC).", "Together these used 23 vCPU-minutes."]}}